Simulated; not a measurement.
{"formula": "NiSe3O9", "space_group": "Cc", "property": "band gap", "method": {"name": "HSE06, without phonons or spin–orbit coupling", "program": "dft", "known_error": "In our tests on 44 magnetic insulators of 3d metals, HSE06 missed the measured gap, mostly an edge of absorption, by 0.7 eV on average, and was usually too wide."}, "notes": ["HSE06's band edges were sought on its k-mesh, at points where the ground state's bands lie at or near their edges, and where its own levels pointed to a narrower gap. So a place that symmetry doesn't fix is usually taken from those bands, and is only rough.", "Excitations within a partly filled d shell can absorb light far below this gap.", "Coordinates of k are in the reciprocal axes of the conventional cell.", "The remaining notes are on the crystal's structure and ground state.", "r²SCAN+U can choose the wrong magnetic order, or give one to a crystal that really has none."], "values": {"band_gap_eV": 4.17, "gap_type": "indirect", "valence_top_at": "near k = (0.18, 0.59, −0.28)", "conduction_bottom_at": "Γ", "least_direct_gap_eV": 4.26, "least_direct_gap_at": "near k = (0.32, 0.43, 0.15)", "sizes_of_the_largest_moments_within_atomic_spheres_μB": {"Ni": 1.74}}, "structure": {"cell": {"a": 13.826, "b": 6.294, "c": 9.906, "beta": 120.07}, "sites": [["Ni", "4a", 0, 0.2352, 0], ["Se", "4a", 0.1048, 0.1112, 0.77], ["Se", "4a", 0.2433, 0.4972, 0.739], ["Se", "4a", 0.3961, 0.0584, 0.7139], ["O", "4a", 0.0001, 0.1622, 0.7991], ["O", "4a", 0.06, 0.0614, 0.5872], ["O", "4a", 0.1545, 0.3847, 0.7975], ["O", "4a", 0.1686, 0.3254, 0.1095], ["O", "4a", 0.2071, 0.0263, 0.3956], ["O", "4a", 0.2764, 0.3045, 0.656], ["O", "4a", 0.3433, 0.4073, 0.3995], ["O", "4a", 0.4487, 0.0337, 0.9029], ["O", "4a", 0.4868, 0.1997, 0.6913]], "relaxed_in": "r²SCAN+U (U = 2.4 eV on Ni)", "starting_structure": "a calculated one from the Alexandria database"}, "ground_state": {"method": "r²SCAN+U", "program": "dft", "energy_above_hull_meV_per_atom": 59, "band_gap_eV": 3.07, "magnetic_order": "antiferromagnetic"}, "run_times": {"this_property": ["HSE06 single point with band energies (26 atoms, 18 k-points, bands at 5 k-points, spin-polarised): 13 min on 16 vCPUs (AMD EPYC)."]}}